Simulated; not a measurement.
{"formula": "Mg2Ga2Se4S", "space_group": "P-3m1", "property": "infrared spectrum", "method": {"name": "r²SCAN+rVV10, from the harmonic vibrations at Γ and the Born charges, with the response to a field in r²SCAN", "program": "dft", "known_error": "In our tests of r²SCAN on 200 measured infrared and Raman lines of 41 crystals, half of the frequencies were within 1.6% and nine in ten within 7%, soft ones worst, but no intensity was compared with a measurement."}, "notes": ["By symmetry, the optical modes are 4A1g + 4Eg, seen in Raman spectra alone; and 4A2u + 4Eu, seen in infrared spectra alone.", "Only a few kinds of bond are examined in naming a mode's motion, so it may also stretch others.", "The lines are at their harmonic, transverse frequencies. Stability away from Γ wasn't calculated. Intensities are areas, averaged over directions and for a mole of the formula as it's written. A relative one has the largest as 100, and is null where symmetry forbids the line. Brackets give the direction of the field that is absorbed. Only the main shares of the kinetic energy are given.", "The remaining notes are on the crystal's structure and ground state.", "The gap in r²SCAN+rVV10 is typically 20 to 30% too narrow, by our tests."], "values": {"infrared_active_lines": 8, "strongest_line_cm-1": 234, "its_intensity_km_per_mol": 1330, "total_intensity_km_per_mol": 2869, "highest_polar_longitudinal_frequency_cm-1": 354, "lines": [{"frequency_cm-1": 33, "symmetry": "Eg", "relative_intensity": null, "raman_active": true, "kinetic_energy": "Se 54%, Ga 45%"}, {"frequency_cm-1": 44, "symmetry": "Eu (⊥ c)", "relative_intensity": 0, "raman_active": false, "kinetic_energy": "Se 59%, Ga 22%"}, {"frequency_cm-1": 65, "symmetry": "Eg", "relative_intensity": null, "raman_active": true, "kinetic_energy": "Se 81%, Mg 16%"}, {"frequency_cm-1": 68, "symmetry": "A1g", "relative_intensity": null, "raman_active": true, "kinetic_energy": "Se 68%, Ga 30%"}, {"frequency_cm-1": 129, "symmetry": "Eu (⊥ c)", "relative_intensity": 10, "raman_active": false, "kinetic_energy": "S 81%, Se 19%"}, {"frequency_cm-1": 157, "symmetry": "A2u (∥ c)", "relative_intensity": 0, "raman_active": false, "kinetic_energy": "Se 58%, S 21%, Mg 21%"}, {"frequency_cm-1": 192, "symmetry": "A1g", "relative_intensity": null, "raman_active": true, "kinetic_energy": "Se 91%"}, {"frequency_cm-1": 200, "symmetry": "Eu (⊥ c)", "relative_intensity": 45, "raman_active": false, "kinetic_energy": "Ga 52%, Se 48%", "motion": "stretches Ga–Se"}, {"frequency_cm-1": 200, "symmetry": "Eg", "relative_intensity": null, "raman_active": true, "kinetic_energy": "Ga 51%, Se 49%", "motion": "stretches Ga–Se"}, {"frequency_cm-1": 225, "symmetry": "A2u (∥ c)", "relative_intensity": 0, "raman_active": false, "kinetic_energy": "Se 39%, S 35%, Ga 17%"}, {"frequency_cm-1": 234, "symmetry": "Eu (⊥ c)", "relative_intensity": 100, "raman_active": false, "kinetic_energy": "Mg 77%, Se 16%"}, {"frequency_cm-1": 237, "symmetry": "Eg", "relative_intensity": null, "raman_active": true, "kinetic_energy": "Mg 84%, Se 16%"}, {"frequency_cm-1": 300, "symmetry": "A2u (∥ c)", "relative_intensity": 59, "raman_active": false, "kinetic_energy": "Mg 42%, Se 26%, Ga 17%"}, {"frequency_cm-1": 317, "symmetry": "A1g", "relative_intensity": null, "raman_active": true, "kinetic_energy": "Mg 46%, Ga 43%", "motion": "stretches Ga–Se"}, {"frequency_cm-1": 333, "symmetry": "A2u (∥ c)", "relative_intensity": 1, "raman_active": false, "kinetic_energy": "Ga 40%, S 23%, Mg 19%", "motion": "stretches Ga–Se"}, {"frequency_cm-1": 347, "symmetry": "A1g", "relative_intensity": null, "raman_active": true, "kinetic_energy": "Mg 48%, Se 31%, Ga 22%", "motion": "stretches Ga–Se"}]}, "structure": {"cell": {"a": 3.838, "c": 15.874}, "sites": [["Mg", "2d", "1/3", "2/3", 0.0936], ["Ga", "2d", "1/3", "2/3", 0.6725], ["Se", "2d", "1/3", "2/3", 0.3966], ["Se", "2d", "1/3", "2/3", 0.8175], ["S", "1a", 0, 0, 0]], "relaxed_in": "r²SCAN+rVV10", "starting_structure": "a calculated one, made by putting other elements into a structure from the Materials Project or the Crystallography Open Database and relaxing it with the learned potential PET-OMat"}, "ground_state": {"method": "r²SCAN+rVV10", "program": "dft", "energy_above_hull_meV_per_atom": 21, "magnetic_order": "none"}, "notes_on_the_results": {"notes": ["The Born charges, as means over directions and each element's atoms, are 2.30 for Mg, 2.46 for Ga, −1.75 for Se and −2.52 for S. A line's dipole needn't follow from the mean Born charges, since their principal values run from −2.35 to −0.85 for Se."]}, "run_times": {"this_property": ["r²SCAN+rVV10 finite-difference Γ-point phonons with their ground state (9 atoms, 144 k-points): 36 s on 16 vCPUs (AMD EPYC).", "r²SCAN DFPT permittivity and Born charges with their ground state (9 atoms, 144 k-points, 432-point k-mesh for the density and further k-points of its own for the field's response): 52 s on 16 vCPUs (AMD EPYC).", "Together these used 23 vCPU-minutes."]}}